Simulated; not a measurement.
{"formula": "TiTa2Ir", "space_group": "Ama2", "property": "optical response and colour of a metal", "method": {"name": "r²SCAN", "program": "dft", "known_error": "In our tests on 21 metals, its reflectance near 633 nm missed the measured one by 4 percentage points in the median, but by 19 to 28 in copper, TiN and AuAl₂, and in an earlier test by 38 in VN."}, "notes": ["The spectrum is that of independent particles, without local fields or spin–orbit coupling. The free electrons' damping isn't calculated, but taken as 0.1 eV. The transitions between bands are smeared by 0.1 eV, and their lifetimes, which would smooth peaks and dips, are left out.", "A reflectance is a flat surface's at normal incidence, and the colour is that of its mirror reflection in daylight. They and ε are means over polarisations. The film is free-standing and has that mean ε, and the sunlight is AM1.5G. The sphere is far smaller than the wavelength, and a value for a range is a mean over photon energy.", "The lowest plasmon is taken as the first energy at which ε₁ rises through zero with an ε₂ under 2, or under 5 if that zero is sharp. The strongest peak of energy loss can lie far higher. Over 8 eV ε₁ often grazes zero, so the plasmon can be many eV wide, and another zero could have counted. Its energy hasn't been tested against measurement."], "values": {"unscreened_plasma_energy_of_free_electrons_eV": 3.96, "least_unscreened_plasma_energy_over_polarisations_eV": 3.73, "polarisation_of_plasmon_and_onset": "none, as they are those of the mean ε", "lowest_plasmon_eV": 23.0, "interband_onset_eV": null, "reflectance_percent": {"450 nm": 65, "550 nm": 63, "633 nm": 64, "650 nm": 64}, "permittivity_at_633_nm": {"ε1": -0.12, "ε2": 40}, "interband_ε2": {"0.5 eV": 83, "0.75 eV": 51, "1 eV": 43, "1.25 eV": 36, "1.5 eV": 40, "2 eV": 38, "3 eV": 16, "5 eV": 11}, "plasmonic_quality_−ε1/ε2_at_633_nm": 0.0, "colour_CIELAB": {"L*": 84, "a*": 0, "b*": -1, "C*": 1}, "sunlight_absorbed_by_an_opaque_piece_percent": 37, "daylight_through_a_10_nm_film_percent": 11, "width_of_hyperbolic_range_eV": 0.0, "absorption_of_a_small_sphere_in_water_um2_per_um3": {"400 to 700 nm": 10, "700 to 1350 nm": 3.3}, "mean_interband_ε2_from_800_to_2500_nm": 47}, "structure": {"cell": {"a": 5.122, "b": 7.175, "c": 7.166}, "sites": [["Ti", "4b", 0.25, 0.1236, 0], ["Ta", "4a", 0, 0, 0.3701], ["Ta", "4b", 0.25, 0.3735, 0.2499], ["Ir", "4b", 0.25, 0.248, 0.624]], "relaxed_in": "r²SCAN", "starting_structure": "a calculated one from the Open Quantum Materials Database"}, "ground_state": {"method": "r²SCAN", "program": "dft", "energy_above_hull_meV_per_atom": 0, "magnetic_order": "none"}, "notes_on_the_results": {"notes": ["The free electrons' plasma energy is 3.96 eV (3.7 along a, 4.1 along b and 4.0 along c). The mean ε₁ first rises through zero at 0.84 eV, but with an ε₂ of 48 that is too damped to count as a plasmon. The lowest zero that is sharp, or has little loss, is the plasmon at 23.00 eV.", "The mean ε₂ of the transitions between bands is already over 1 at 0.3 eV, the lowest energy that is looked at, so no onset is given. A clear window, in which it stays under 1 just above the plasmon, is looked for only where the plasmon lies under 5 eV.", "At 633 nm, by axis, ε is 0.92 + 41i along a, −0.95 + 39i along b and −0.34 + 40i along c.", "The absorption of a small sphere of it in water has no strong, clear peak between 0.5 and 5 eV, but rises to 43 μm² per μm³ by 5 eV. The sphere's plasmon needs ε₁ near −3.5 and a small ε₂.", "From 3.99 eV to 5.12 eV, ε₁ is negative for one polarisation and positive for another. But to count as hyperbolic it has to be larger in size than ε₂ in both, and no such range is 0.05 eV wide. Within that stretch it comes nearest at 4.31 eV, where ε is −1.0 + 12i along a, 0.98 + 11i along b and 0.20 + 11i along c."]}, "run_times": {"this_property": ["r²SCAN single point with independent-particle optics (8 atoms, 432 k-points, 80 empty bands, k·p interpolation between the k-points): 25 min on 4 vCPUs (AMD EPYC)."]}}